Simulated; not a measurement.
{"formula": "WNi8Pt3", "space_group": "Pm", "property": "orbital make-up of the electronic states", "method": {"name": "r²SCAN, with Löwdin's projections of the states", "program": "our DFT code", "known_error": "In our tests on 61 crystals, our DFT code and VASP agreed within 0.05 eV on a centre and 1 point on a share nine times in ten, but another choice of orbitals often changes a share by 10 to 60% of itself, and typically moves a centre by 0.1 eV, or by 0.3 for an early metal's d and 0.7 for a metal's p."}, "notes": ["Our DFT code projects the states on free atoms' orbitals, made orthogonal by Löwdin's method, and our own script averages over energy, so counts and shares are approximate.", "A shell's centre is the mean energy of the middle 80% of its filled states, over all its element's atoms, and its marks are the means around their 10% and 90% points. Its count includes its share of the bonds, so a formally empty shell has one too.", "Energies are from the Fermi level, and states are counted down to −12 eV, or −17 for W 5d. A shell may have gaps between its marks, so its centre is a mean and needn't be a level. Weight in a distant band can pull a mark far out, and the centre too.", "Densities of states are of both spins, and are converged to about 5%, except beside narrow peaks and in dips. Those at the Fermi level are averaged over about 0.1 eV, so beside a steep edge they take in its tail.", "The rest of the states lies in shells that aren't named, such as most elements' outer s, or in no orbital, as between the atoms. Most metals' empty p shells aren't projected on, so their neighbours' counts and shares take in part of that weight.", "These states are calculated without spin–orbit coupling, which would split Pt 5d and W 5d.", "The remaining notes are on the crystal's structure and ground state.", "r²SCAN can give a metal moments that are too large, or that the real one lacks, and can choose the wrong order."], "caution": "The crystal's structure or ground state is in some doubt; see the notes after the results.", "structure": {"cell": {"a": 5.183, "b": 2.653, "c": 10.8, "beta": 91.06}, "sites": [["W", "1a", 0, 0, 0], ["Ni", "1a", 0.0138, 0, 0.6498], ["Ni", "1a", 0.0171, 0, 0.3366], ["Ni", "1a", 0.4932, 0, 0.3407], ["Ni", "1a", 0.5008, 0, 0.0007], ["Ni", "1b", 0.2494, 0.5, 0.488], ["Ni", "1b", 0.2567, 0.5, 0.1694], ["Ni", "1b", 0.748, 0.5, 0.8318], ["Ni", "1b", 0.7729, 0.5, 0.4842], ["Pt", "1a", 0.5253, 0, 0.645], ["Pt", "1b", 0.2522, 0.5, 0.8269], ["Pt", "1b", 0.7465, 0.5, 0.1747]], "relaxed_in": "r²SCAN", "starting_structure": "a calculated one from the Alexandria database"}, "values": {"filled_shells": {"W 5d": {"electrons_per_atom": 5.0, "centre_eV": -3.59, "lower_mark_eV": -6.4, "upper_mark_eV": -0.7}, "Ni 3d": {"electrons_per_atom": 8.8, "centre_eV": -2.11, "lower_mark_eV": -4.2, "upper_mark_eV": -0.7}, "Pt 5d": {"electrons_per_atom": 9.0, "centre_eV": -4.11, "lower_mark_eV": -6.3, "upper_mark_eV": -1.2}}, "states_at_the_fermi_level_per_eV_per_atom": 0.89, "mean_states_per_eV_per_atom_in_ranges_from_the_fermi_level": {"−1.5 to 0 eV": 1.68, "−0.3 to 0 eV": 1.06, "0 to 0.3 eV": 0.83, "0 to 1.5 eV": 0.68}, "shares_at_the_fermi_level_percent": {"Ni 3d": 71, "Pt 5d": 12, "W 5d": 7, "the rest": 10}, "states_at_the_fermi_level_per_eV_per_atom_of_its_element": {"W 5d": 0.78, "Ni 3d": 0.94, "Pt 5d": 0.44}}, "ground_state": {"method": "r²SCAN", "program": "our DFT code", "energy_above_hull_meV_per_atom": 85, "magnetic_order": "ferromagnetic", "kind_of_order_is_decided_in_this_method": false}, "notes_on_the_results": {"notes": ["Within 1.5 eV of the Fermi level the density of states, per eV and atom and averaged over about 0.1 eV, is highest (2.50) at −1.15 eV. Within 1.5 eV of the Fermi level it is lowest (0.38) at the upper end of that range.", "The remaining notes are on the crystal's structure and ground state.", "The magnetic order is undecided, since the lowest states are too close to rank with confidence."]}, "run_times": {"this_property": ["Our DFT code, r²SCAN single point with density of states (12 atoms, 364 k-points, 1,950-point k-mesh for the density of states, spin-polarised): 6.2 min on 16 vCPUs (Intel Xeon)."]}}